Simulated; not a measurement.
{"material": "amorphous Ga₂₂Ge₁₅Se₆₃", "nominal_atomic_percent": {"Ga": 22.0, "Ge": 15.0, "Se": 63.0}, "how_its_cells_were_made": "A learned potential (a NEP) cooled 6 melts of about 100 atoms (starting temperature 1200 K) at 0.7 K/ps, under 0.3 GPa, and another, PET-MAD, annealed them. VASP, in r²SCAN+rVV10 without spin, then relaxed each glass's atoms and volume at 0 K. The melts were cooled under a load, which was chosen to bring six trial glasses near their measured densities. So fast a quench leaves more disorder than a real glass has, and the composition may really crystallise or unmix.", "cell": "Number 4 of 6. One cell's values scatter about the glass's.", "atoms_in_the_cell": {"Ga": 22, "Ge": 15, "Se": 63}, "structure": {"method": "A learned potential's quench, last relaxed in r²SCAN+rVV10 by our DFT code.", "cubic_cell_side_angstrom": 13.908, "positions_angstrom": {"Ga": [[10.18, 1.69, 12.62], [9.66, 6.35, 7.35], [5.7, 3.72, 11.1], [3.94, 10.71, 4.18], [8.63, 12.82, 0.31], [10.26, 5.05, 13.64], [12.18, 0.25, 7.3], [2.77, 1.38, 10.18], [6.3, 2.09, 7.81], [1.81, 9.42, 7.56], [1.46, 12.44, 1.72], [13.46, 6.96, 12.79], [2.81, 2.09, 13.74], [7.03, 7.82, 5.25], [11.83, 8.76, 5.57], [4.53, 3.48, 2.87], [5.79, 9.99, 12.89], [2.13, 8.61, 11.24], [7.37, 2.64, 0.7], [10.21, 9.35, 0.25], [9.29, 8.0, 10.84], [1.1, 9.18, 3.73]], "Ge": [[13.21, 0.41, 13.45], [10.75, 3.34, 6.78], [10.52, 1.63, 1.1], [2.89, 0.24, 3.71], [3.35, 3.01, 6.65], [7.14, 11.54, 9.78], [4.58, 5.86, 0.3], [12.85, 7.0, 2.01], [0.76, 12.94, 8.45], [3.79, 11.41, 10.06], [12.64, 8.58, 9.78], [8.31, 12.9, 7.24], [6.38, 5.53, 8.29], [7.18, 9.8, 1.99], [12.91, 5.09, 5.28]], "Se": [[7.55, 0.91, 6.17], [2.13, 11.68, 7.06], [10.59, 9.7, 9.85], [2.88, 8.81, 5.35], [5.99, 8.26, 0.65], [0.59, 2.47, 12.73], [6.42, 11.72, 0.73], [9.9, 11.3, 12.87], [11.74, 0.15, 11.67], [1.35, 5.64, 5.41], [11.47, 6.62, 3.97], [9.41, 3.77, 1.69], [1.84, 4.63, 7.52], [1.89, 6.84, 12.81], [9.06, 12.9, 9.52], [1.88, 13.08, 10.62], [1.14, 6.95, 2.76], [12.82, 1.46, 1.66], [2.87, 4.06, 1.15], [3.46, 10.4, 12.4], [10.35, 3.83, 11.66], [10.72, 1.79, 8.48], [4.66, 12.95, 4.65], [11.3, 13.74, 5.12], [5.81, 7.75, 7.2], [8.82, 6.07, 9.56], [12.4, 6.45, 10.74], [6.58, 4.52, 13.29], [9.5, 8.53, 6.34], [12.19, 2.86, 4.9], [8.84, 4.49, 6.03], [2.64, 10.32, 2.13], [7.86, 0.89, 12.88], [0.55, 1.09, 7.33], [0.8, 2.7, 10.39], [12.9, 10.24, 4.07], [5.62, 12.87, 10.91], [4.59, 5.47, 10.06], [7.01, 9.34, 10.85], [9.92, 11.94, 5.76], [4.98, 5.9, 2.98], [13.43, 8.3, 7.43], [9.38, 13.84, 2.33], [6.39, 10.03, 4.23], [0.14, 9.99, 11.0], [6.24, 1.92, 2.65], [3.94, 1.12, 8.03], [3.35, 0.13, 1.27], [7.28, 6.17, 3.51], [0.1, 12.15, 13.75], [9.22, 7.29, 13.21], [12.02, 5.33, 7.52], [0.76, 13.26, 3.86], [12.65, 5.18, 0.49], [9.45, 9.56, 2.5], [12.67, 8.85, 0.47], [4.36, 1.75, 11.96], [7.37, 2.62, 9.82], [2.91, 8.02, 9.09], [6.6, 11.25, 7.49], [2.62, 2.58, 4.3], [5.48, 3.84, 6.25], [12.48, 12.19, 8.63]]}}, "density": {"method": "The volume that VASP's r²SCAN+rVV10 gave after the learned potential's quench.", "known_error": "It was about 4% under the measured density in 32 chalcogenide glasses and films.", "g_per_cm3": 4.69}, "thermal_conductivity": {"method": "Calculated by the harmonic theory of Allen and Feldman, in r²SCAN+rVV10 without spin, by our plane-wave PAW DFT code. That relaxed the cell's atoms again at its volume, to 0.003 eV/Å, and found its force constants by perturbation theory, at 420 eV and Γ. They were interpolated to 4×4×4 wavevectors, with the long-ranged forces of the Born charges. A mode's diffusivity sums its couplings to the others by the heat flux, and we gave that sum's delta function a Gaussian's standard deviation of 0.44 meV, which is four spacings of the lower half of the modes. The modes have Bose–Einstein statistics, and the structure is frozen at every temperature. Anharmonicity, the long free paths of sound waves, any electrons' heat and a film's interfaces are left out.", "known_error": "It usually reads low, and it failed its check on changes. For about 35 chalcogenide glasses and films at room temperature, it gave a median of about 0.75 of the measured value, and 0.6 to 1.15 for eight in ten. Most bulk selenides read about 0.7, as did Ge₂Sb₂Te₅, the best-measured film, while one laboratory's films and two Te-rich glasses mostly read high. It followed the changes among bulk Ge–Ga–Se glasses, but among like tellurides it did worse than assuming none. Other temperatures are unchecked, and many such glasses soften or crystallise below 600 K.", "at_300_k_w_per_m_k": 0.203, "along_x_y_and_z_at_300_k_w_per_m_k": [0.195, 0.209, 0.205], "by_temperature_w_per_m_k": {"100 K": 0.176, "150 K": 0.191, "200 K": 0.198, "250 K": 0.201, "300 K": 0.203, "400 K": 0.205, "500 K": 0.206, "600 K": 0.207}}, "dielectric_response": {"method": "Perturbation theory in r²SCAN+rVV10 by our DFT code, on one shifted k-point, with the ions' part from the harmonic modes at Γ. One soft mode can dominate that part in a cell.", "known_error": "These weren't checked against measurements, and defect levels in a quenched cell's gap can inflate them. In 99 chalcogenide cells the electronic constant was a median 6% above that of a method in VASP, and the static one 9%. In this cell, the program warned that the k-points may be too few for this response.", "electronic_dielectric_constant": 7.45, "static_dielectric_constant": 11.8, "mean_born_charges_e": {"Ga": 2.52, "Ge": 2.48, "Se": -1.47}}, "run_times": ["r²SCAN+rVV10 relaxation, perturbation theory with a field and Allen–Feldman sums in our DFT code (100 atoms): 3,389 s on 16 vCPUs (AMD EPYC)."]}